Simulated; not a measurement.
{"series": "A free film of tetragonal (P4₂/nmc) HfO2 with (001) faces, 6 layers of cations thick, at its crystal's own lattice, with n × (H2O taken up) on each face of the cell", "what_changes": "the number n", "about": "These values are gathered from the members' own records, and the series may have further members that aren't given here. A pair of members is compared in the methods that have both. The methods disagree on it if two put it in opposite orders, each by more than any stated margin, and it's otherwise too close to tell if one is within that margin. Signs are counted likewise. A percentage is null where the mean size is within the margin. Agreement between methods doesn't show that they're right.", "quantities": [{"quantity": "the mean surface energy of its two faces, against free H2O at 0 K, in J/m²", "methods_and_checks": ["Single points, in VASP unless another code is named, on r²SCAN+rVV10 structures that the learned potential PET-MAD searched, at 0 K with static nuclei. One-shot HSE06 is HSE06's energy and levels on r²SCAN+rVV10's orbitals, without self-consistency. r²SCAN+rVV10's adsorption energies of water, with no vibrations, against 10 heats measured on oxides' powders: 39% off on average (our mark is 25%), and 10 are too large in size; the changes between them are 59% off (mark 50%), and 26 of 33 go the right way. This missed our marks. r²SCAN+rVV10's adsorption energies of water and ammonia, with no vibrations, against 6 from thermal desorption off single faces of TiO2 and MgO: 24% off on average (our mark is 25%), and 5 are too large in size; the changes between them are 40% off (mark 50%), and 6 of 6 go the right way. This met our marks. r²SCAN+rVV10's surface energies with water, against 7 measured on powders: 62% off on average (our mark is 25%), and 0 are too large in size; the changes between them are 92% off (mark 50%), and 13 of 17 go the right way. This missed our marks. A search with twice the effort, from another seed, found a lower form, by over 0.02 J/m², in 3 of 34 films with an ending or moved ions that keep their phase. The largest gain was 0.09 J/m², or 8% of their mean surface energy. The records give the forms so found, but a film with no such start may have missed as much."], "members": [{"member": "n = 1", "note": "It has left its phase, as it was cut, and its middle fits the polar orthorhombic (Pca2₁) crystal. The bare film that its change counts from is only metastable, 0.19 J/m² over one that has left the phase, in r²SCAN+rVV10."}, {"member": "n = 2", "note": "A film that we count as having left this phase is 0.49 J/m² lower in r²SCAN+rVV10. Any faces with which it leaves its phase are passed over, so its faces needn't be those that it has at other thicknesses. The bare film that its change counts from is only metastable, 0.19 J/m² over one that has left the phase, in r²SCAN+rVV10.", "r²SCAN+rVV10": 0.061, "r²SCAN": 0.0, "PBEsol": -0.068, "LDA": -0.366, "one-shot HSE06": 0.12, "HSE06": 0.115}, {"member": "n = 3", "note": "A film that we count as having left this phase is 0.56 J/m² lower in r²SCAN+rVV10. Any faces with which it leaves its phase are passed over, so its faces needn't be those that it has at other thicknesses. The bare film that its change counts from is only metastable, 0.19 J/m² over one that has left the phase, in r²SCAN+rVV10. Some of its molecules are on no cation, and its levels depend on how those are turned, so they aren't compared.", "r²SCAN+rVV10": -0.3, "r²SCAN": -0.267, "PBEsol": -0.415, "LDA": -0.941, "one-shot HSE06": -0.037, "HSE06": -0.046}, {"member": "n = 4", "note": "A film that we count as having left this phase is 0.51 J/m² lower in r²SCAN+rVV10. Any faces with which it leaves its phase are passed over, so its faces needn't be those that it has at other thicknesses. The bare film that its change counts from is only metastable, 0.19 J/m² over one that has left the phase, in r²SCAN+rVV10. Some of its molecules are on no cation, and its levels depend on how those are turned, so they aren't compared.", "r²SCAN+rVV10": -0.897, "r²SCAN": -0.778, "PBEsol": -0.993, "LDA": -1.781, "one-shot HSE06": -0.451, "HSE06": -0.466}], "agreement": {"margin": 0.02, "all methods": {"on_each_member's_sign": {"agree": 2, "disagree": 1}, "on_each_pair's_order": {"agree": 3, "disagree": 0}}, "r²SCAN against r²SCAN+rVV10": {"on_each_member's_sign": {"agree": 2, "disagree": 0, "too_close_to_tell": 1}, "on_each_pair's_order": {"agree": 3, "disagree": 0}, "mean_difference": 0.0303, "mean_absolute_difference_as_percent_of_the_mean_size": 16.9, "mean_absolute_difference_in_changes_between_members_as_percent_of_their_mean_size": 18.8}, "PBEsol against r²SCAN+rVV10": {"on_each_member's_sign": {"agree": 2, "disagree": 1}, "on_each_pair's_order": {"agree": 3, "disagree": 0}, "mean_difference": -0.113, "mean_absolute_difference_as_percent_of_the_mean_size": 27.0, "mean_absolute_difference_in_changes_between_members_as_percent_of_their_mean_size": 3.4}, "LDA against r²SCAN+rVV10": {"on_each_member's_sign": {"agree": 2, "disagree": 1}, "on_each_pair's_order": {"agree": 3, "disagree": 0}, "mean_difference": -0.651, "mean_absolute_difference_as_percent_of_the_mean_size": 155.2, "mean_absolute_difference_in_changes_between_members_as_percent_of_their_mean_size": 47.7}, "one-shot HSE06 against r²SCAN+rVV10": {"on_each_member's_sign": {"agree": 3, "disagree": 0}, "on_each_pair's_order": {"agree": 3, "disagree": 0}, "mean_difference": 0.256, "mean_absolute_difference_as_percent_of_the_mean_size": 61.0, "mean_absolute_difference_in_changes_between_members_as_percent_of_their_mean_size": 40.4}, "HSE06 against r²SCAN+rVV10": {"on_each_member's_sign": {"agree": 3, "disagree": 0}, "on_each_pair's_order": {"agree": 3, "disagree": 0}, "mean_difference": 0.246, "mean_absolute_difference_as_percent_of_the_mean_size": 58.7, "mean_absolute_difference_in_changes_between_members_as_percent_of_their_mean_size": 39.4}}}, {"quantity": "the film's energy over the compound's usual crystal, against free H2O at 0 K, in meV per cation", "methods_and_checks": ["Single points, in VASP unless another code is named, on r²SCAN+rVV10 structures that the learned potential PET-MAD searched, at 0 K with static nuclei. One-shot HSE06 is HSE06's energy and levels on r²SCAN+rVV10's orbitals, without self-consistency. r²SCAN+rVV10's adsorption energies of water, with no vibrations, against 10 heats measured on oxides' powders: 39% off on average (our mark is 25%), and 10 are too large in size; the changes between them are 59% off (mark 50%), and 26 of 33 go the right way. This missed our marks. r²SCAN+rVV10's adsorption energies of water and ammonia, with no vibrations, against 6 from thermal desorption off single faces of TiO2 and MgO: 24% off on average (our mark is 25%), and 5 are too large in size; the changes between them are 40% off (mark 50%), and 6 of 6 go the right way. This met our marks. r²SCAN+rVV10's surface energies with water, against 7 measured on powders: 62% off on average (our mark is 25%), and 0 are too large in size; the changes between them are 92% off (mark 50%), and 13 of 17 go the right way. This missed our marks. A search with twice the effort, from another seed, found a lower form, by over 0.02 J/m², in 3 of 34 films with an ending or moved ions that keep their phase. The largest gain was 0.09 J/m², or 8% of their mean surface energy. The records give the forms so found, but a film with no such start may have missed as much."], "members": [{"member": "n = 1", "note": "It has left its phase, as it was cut, and its middle fits the polar orthorhombic (Pca2₁) crystal. The bare film that its change counts from is only metastable, 0.19 J/m² over one that has left the phase, in r²SCAN+rVV10.", "r²SCAN+rVV10": 201.8, "r²SCAN": 175.9, "PBEsol": 158.9, "LDA": 135.2, "one-shot HSE06": 182.9, "HSE06": 182.1}, {"member": "n = 2", "note": "A film that we count as having left this phase is 0.49 J/m² lower in r²SCAN+rVV10. Any faces with which it leaves its phase are passed over, so its faces needn't be those that it has at other thicknesses. The bare film that its change counts from is only metastable, 0.19 J/m² over one that has left the phase, in r²SCAN+rVV10.", "r²SCAN+rVV10": 144.0, "r²SCAN": 147.6, "PBEsol": 116.9, "LDA": 17.8, "one-shot HSE06": 187.1, "HSE06": 185.0}, {"member": "n = 3", "note": "A film that we count as having left this phase is 0.56 J/m² lower in r²SCAN+rVV10. Any faces with which it leaves its phase are passed over, so its faces needn't be those that it has at other thicknesses. The bare film that its change counts from is only metastable, 0.19 J/m² over one that has left the phase, in r²SCAN+rVV10. Some of its molecules are on no cation, and its levels depend on how those are turned, so they aren't compared.", "r²SCAN+rVV10": 48.4, "r²SCAN": 77.0, "PBEsol": 25.1, "LDA": -134.3, "one-shot HSE06": 145.8, "HSE06": 142.5}, {"member": "n = 4", "note": "A film that we count as having left this phase is 0.51 J/m² lower in r²SCAN+rVV10. Any faces with which it leaves its phase are passed over, so its faces needn't be those that it has at other thicknesses. The bare film that its change counts from is only metastable, 0.19 J/m² over one that has left the phase, in r²SCAN+rVV10. Some of its molecules are on no cation, and its levels depend on how those are turned, so they aren't compared.", "r²SCAN+rVV10": -109.5, "r²SCAN": -58.4, "PBEsol": -127.9, "LDA": -356.4, "one-shot HSE06": 36.2, "HSE06": 31.5}], "agreement": {"margin": 3.0, "all methods": {"on_each_member's_sign": {"agree": 2, "disagree": 2}, "on_each_pair's_order": {"agree": 5, "disagree": 1}}, "r²SCAN against r²SCAN+rVV10": {"on_each_member's_sign": {"agree": 4, "disagree": 0}, "on_each_pair's_order": {"agree": 6, "disagree": 0}, "mean_difference": 14.3, "mean_absolute_difference_as_percent_of_the_mean_size": 21.7, "mean_absolute_difference_in_changes_between_members_as_percent_of_their_mean_size": 24.9}, "PBEsol against r²SCAN+rVV10": {"on_each_member's_sign": {"agree": 4, "disagree": 0}, "on_each_pair's_order": {"agree": 6, "disagree": 0}, "mean_difference": -27.9, "mean_absolute_difference_as_percent_of_the_mean_size": 22.2, "mean_absolute_difference_in_changes_between_members_as_percent_of_their_mean_size": 7.5}, "LDA against r²SCAN+rVV10": {"on_each_member's_sign": {"agree": 3, "disagree": 1}, "on_each_pair's_order": {"agree": 6, "disagree": 0}, "mean_difference": -156.0, "mean_absolute_difference_as_percent_of_the_mean_size": 123.6, "mean_absolute_difference_in_changes_between_members_as_percent_of_their_mean_size": 58.0}, "one-shot HSE06 against r²SCAN+rVV10": {"on_each_member's_sign": {"agree": 3, "disagree": 1}, "on_each_pair's_order": {"agree": 5, "disagree": 1}, "mean_difference": 66.8, "mean_absolute_difference_as_percent_of_the_mean_size": 60.6, "mean_absolute_difference_in_changes_between_members_as_percent_of_their_mean_size": 53.2}, "HSE06 against r²SCAN+rVV10": {"on_each_member's_sign": {"agree": 3, "disagree": 1}, "on_each_pair's_order": {"agree": 5, "disagree": 0, "too_close_to_tell": 1}, "mean_difference": 64.1, "mean_absolute_difference_as_percent_of_the_mean_size": 58.7, "mean_absolute_difference_in_changes_between_members_as_percent_of_their_mean_size": 52.0}}}, {"quantity": "the film's gap, in eV", "methods_and_checks": ["Single points, in VASP unless another code is named, on r²SCAN+rVV10 structures that the learned potential PET-MAD searched, at 0 K with static nuclei. One-shot HSE06 is HSE06's energy and levels on r²SCAN+rVV10's orbitals, without self-consistency. The crystals' ionisation energies in HSE06, one-shot or self-consistent, against 9 from photoemission on oxides and GaN: 7% off on average (our mark is 10%), and 3 are too large in size; the changes between them are 71% off (mark 50%), and 24 of 27 go the right way. This missed our marks. A search with twice the effort, from another seed, found a lower form, by over 0.02 J/m², in 3 of 34 films with an ending or moved ions that keep their phase. The largest gain was 0.09 J/m², or 8% of their mean surface energy. The records give the forms so found, but a film with no such start may have missed as much. With hydrogen on the faces, the levels depend on which of several nearly tied arrangements is lowest. In 33 of our first 94 watered films with several forms, those within 0.1 eV of each other differed by over 0.5 eV in the vacuum's step, and by up to 1.9 eV, or 30% of an ionisation energy. One-shot gaps are wider than self-consistent ones by 10% in TiO2, 32% in CeO2, and within 5% of them in our other compounds that had both."], "members": [{"member": "n = 1", "note": "It has left its phase, as it was cut, and its middle fits the polar orthorhombic (Pca2₁) crystal. The bare film that its change counts from is only metastable, 0.19 J/m² over one that has left the phase, in r²SCAN+rVV10.", "r²SCAN+rVV10": 4.88, "one-shot HSE06": 6.15, "HSE06": 6.03}, {"member": "n = 2", "note": "A film that we count as having left this phase is 0.49 J/m² lower in r²SCAN+rVV10. Any faces with which it leaves its phase are passed over, so its faces needn't be those that it has at other thicknesses. The bare film that its change counts from is only metastable, 0.19 J/m² over one that has left the phase, in r²SCAN+rVV10.", "r²SCAN+rVV10": 5.09, "one-shot HSE06": 6.19, "HSE06": 5.92}, {"member": "n = 3", "note": "A film that we count as having left this phase is 0.56 J/m² lower in r²SCAN+rVV10. Any faces with which it leaves its phase are passed over, so its faces needn't be those that it has at other thicknesses. The bare film that its change counts from is only metastable, 0.19 J/m² over one that has left the phase, in r²SCAN+rVV10. Some of its molecules are on no cation, and its levels depend on how those are turned, so they aren't compared."}, {"member": "n = 4", "note": "A film that we count as having left this phase is 0.51 J/m² lower in r²SCAN+rVV10. Any faces with which it leaves its phase are passed over, so its faces needn't be those that it has at other thicknesses. The bare film that its change counts from is only metastable, 0.19 J/m² over one that has left the phase, in r²SCAN+rVV10. Some of its molecules are on no cation, and its levels depend on how those are turned, so they aren't compared."}], "agreement": {"margin": 0.05, "all methods": {"on_each_member's_sign": {"agree": 2, "disagree": 0}, "on_each_pair's_order": {"agree": 0, "disagree": 1}}, "one-shot HSE06 against r²SCAN+rVV10": {"on_each_member's_sign": {"agree": 2, "disagree": 0}, "on_each_pair's_order": {"agree": 0, "disagree": 0, "too_close_to_tell": 1}, "mean_difference": 1.19, "mean_absolute_difference_as_percent_of_the_mean_size": 23.8, "mean_absolute_difference_in_changes_between_members_as_percent_of_their_mean_size": 81.0}, "HSE06 against r²SCAN+rVV10": {"on_each_member's_sign": {"agree": 2, "disagree": 0}, "on_each_pair's_order": {"agree": 0, "disagree": 1}, "mean_difference": 0.99, "mean_absolute_difference_as_percent_of_the_mean_size": 19.9, "mean_absolute_difference_in_changes_between_members_as_percent_of_their_mean_size": 152.4}}}, {"quantity": "the energy of the change from the bare film, against free H2O at 0 K, in eV for each (H2O taken up)", "methods_and_checks": ["Single points, in VASP unless another code is named, on r²SCAN+rVV10 structures that the learned potential PET-MAD searched, at 0 K with static nuclei. One-shot HSE06 is HSE06's energy and levels on r²SCAN+rVV10's orbitals, without self-consistency. r²SCAN+rVV10's adsorption energies of water, with no vibrations, against 10 heats measured on oxides' powders: 39% off on average (our mark is 25%), and 10 are too large in size; the changes between them are 59% off (mark 50%), and 26 of 33 go the right way. This missed our marks. r²SCAN+rVV10's adsorption energies of water and ammonia, with no vibrations, against 6 from thermal desorption off single faces of TiO2 and MgO: 24% off on average (our mark is 25%), and 5 are too large in size; the changes between them are 40% off (mark 50%), and 6 of 6 go the right way. This met our marks. r²SCAN+rVV10's surface energies with water, against 7 measured on powders: 62% off on average (our mark is 25%), and 0 are too large in size; the changes between them are 92% off (mark 50%), and 13 of 17 go the right way. This missed our marks. A search with twice the effort, from another seed, found a lower form, by over 0.02 J/m², in 3 of 34 films with an ending or moved ions that keep their phase. The largest gain was 0.09 J/m², or 8% of their mean surface energy. The records give the forms so found, but a film with no such start may have missed as much."], "members": [{"member": "n = 1", "note": "It has left its phase, as it was cut, and its middle fits the polar orthorhombic (Pca2₁) crystal. The bare film that its change counts from is only metastable, 0.19 J/m² over one that has left the phase, in r²SCAN+rVV10.", "r²SCAN+rVV10": -2.372, "r²SCAN": -2.187, "PBEsol": -2.146, "LDA": -2.65, "one-shot HSE06": -1.95, "HSE06": -1.945}, {"member": "n = 2", "note": "A film that we count as having left this phase is 0.49 J/m² lower in r²SCAN+rVV10. Any faces with which it leaves its phase are passed over, so its faces needn't be those that it has at other thicknesses. The bare film that its change counts from is only metastable, 0.19 J/m² over one that has left the phase, in r²SCAN+rVV10.", "r²SCAN+rVV10": -1.359, "r²SCAN": -1.178, "PBEsol": -1.199, "LDA": -1.677, "one-shot HSE06": -0.962, "HSE06": -0.963}, {"member": "n = 3", "note": "A film that we count as having left this phase is 0.56 J/m² lower in r²SCAN+rVV10. Any faces with which it leaves its phase are passed over, so its faces needn't be those that it has at other thicknesses. The bare film that its change counts from is only metastable, 0.19 J/m² over one that has left the phase, in r²SCAN+rVV10. Some of its molecules are on no cation, and its levels depend on how those are turned, so they aren't compared.", "r²SCAN+rVV10": -1.097, "r²SCAN": -0.927, "PBEsol": -0.983, "LDA": -1.422, "one-shot HSE06": -0.724, "HSE06": -0.727}, {"member": "n = 4", "note": "A film that we count as having left this phase is 0.51 J/m² lower in r²SCAN+rVV10. Any faces with which it leaves its phase are passed over, so its faces needn't be those that it has at other thicknesses. The bare film that its change counts from is only metastable, 0.19 J/m² over one that has left the phase, in r²SCAN+rVV10. Some of its molecules are on no cation, and its levels depend on how those are turned, so they aren't compared.", "r²SCAN+rVV10": -1.06, "r²SCAN": -0.898, "PBEsol": -0.967, "LDA": -1.4, "one-shot HSE06": -0.708, "HSE06": -0.712}], "agreement": {"margin": 0.03, "all methods": {"on_each_member's_sign": {"agree": 4, "disagree": 0}, "on_each_pair's_order": {"agree": 5, "disagree": 0, "too_close_to_tell": 1}}, "r²SCAN against r²SCAN+rVV10": {"on_each_member's_sign": {"agree": 4, "disagree": 0}, "on_each_pair's_order": {"agree": 5, "disagree": 0, "too_close_to_tell": 1}, "mean_difference": 0.175, "mean_absolute_difference_as_percent_of_the_mean_size": 11.9, "mean_absolute_difference_in_changes_between_members_as_percent_of_their_mean_size": 1.9}, "PBEsol against r²SCAN+rVV10": {"on_each_member's_sign": {"agree": 4, "disagree": 0}, "on_each_pair's_order": {"agree": 5, "disagree": 0, "too_close_to_tell": 1}, "mean_difference": 0.148, "mean_absolute_difference_as_percent_of_the_mean_size": 10.1, "mean_absolute_difference_in_changes_between_members_as_percent_of_their_mean_size": 10.6}, "LDA against r²SCAN+rVV10": {"on_each_member's_sign": {"agree": 4, "disagree": 0}, "on_each_pair's_order": {"agree": 5, "disagree": 0, "too_close_to_tell": 1}, "mean_difference": -0.315, "mean_absolute_difference_as_percent_of_the_mean_size": 21.4, "mean_absolute_difference_in_changes_between_members_as_percent_of_their_mean_size": 4.6}, "one-shot HSE06 against r²SCAN+rVV10": {"on_each_member's_sign": {"agree": 4, "disagree": 0}, "on_each_pair's_order": {"agree": 5, "disagree": 0, "too_close_to_tell": 1}, "mean_difference": 0.386, "mean_absolute_difference_as_percent_of_the_mean_size": 26.2, "mean_absolute_difference_in_changes_between_members_as_percent_of_their_mean_size": 5.6}, "HSE06 against r²SCAN+rVV10": {"on_each_member's_sign": {"agree": 4, "disagree": 0}, "on_each_pair's_order": {"agree": 5, "disagree": 0, "too_close_to_tell": 1}, "mean_difference": 0.385, "mean_absolute_difference_as_percent_of_the_mean_size": 26.2, "mean_absolute_difference_in_changes_between_members_as_percent_of_their_mean_size": 6.3}}}, {"quantity": "the mean surface stress, in N/m", "methods_and_checks": ["Single points, in VASP unless another code is named, on r²SCAN+rVV10 structures that the learned potential PET-MAD searched, at 0 K with static nuclei. One-shot HSE06 is HSE06's energy and levels on r²SCAN+rVV10's orbitals, without self-consistency. It hasn't been checked against measurements. A search with twice the effort, from another seed, found a lower form, by over 0.02 J/m², in 3 of 34 films with an ending or moved ions that keep their phase. The largest gain was 0.09 J/m², or 8% of their mean surface energy. The records give the forms so found, but a film with no such start may have missed as much."], "members": [{"member": "n = 1", "note": "It has left its phase, as it was cut, and its middle fits the polar orthorhombic (Pca2₁) crystal. The bare film that its change counts from is only metastable, 0.19 J/m² over one that has left the phase, in r²SCAN+rVV10."}, {"member": "n = 2", "note": "A film that we count as having left this phase is 0.49 J/m² lower in r²SCAN+rVV10. Any faces with which it leaves its phase are passed over, so its faces needn't be those that it has at other thicknesses. The bare film that its change counts from is only metastable, 0.19 J/m² over one that has left the phase, in r²SCAN+rVV10.", "r²SCAN+rVV10": -1.34}, {"member": "n = 3", "note": "A film that we count as having left this phase is 0.56 J/m² lower in r²SCAN+rVV10. Any faces with which it leaves its phase are passed over, so its faces needn't be those that it has at other thicknesses. The bare film that its change counts from is only metastable, 0.19 J/m² over one that has left the phase, in r²SCAN+rVV10. Some of its molecules are on no cation, and its levels depend on how those are turned, so they aren't compared.", "r²SCAN+rVV10": -0.59}, {"member": "n = 4", "note": "A film that we count as having left this phase is 0.51 J/m² lower in r²SCAN+rVV10. Any faces with which it leaves its phase are passed over, so its faces needn't be those that it has at other thicknesses. The bare film that its change counts from is only metastable, 0.19 J/m² over one that has left the phase, in r²SCAN+rVV10. Some of its molecules are on no cation, and its levels depend on how those are turned, so they aren't compared.", "r²SCAN+rVV10": -1.08}]}]}